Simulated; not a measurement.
{"formula": "AgBiP2O7", "space_group": "P2_1/c", "property": "spin–orbit splittings at the band edges", "method": {"name": "r²SCAN with spin–orbit coupling", "program": "dft", "known_error": "In our tests on 11 semiconductors with no atom heavier than tellurium, r²SCAN's split-off energies were typically 5% under the measured ones (in Carrier and Wei, arXiv:cond-mat/0403409), while its gaps are usually too narrow, and its spin splittings have had only one test against measurement (Sakano et al., arXiv:1205.3005)."}, "notes": ["The bands, and so the gap, were made self-consistent with spin–orbit coupling, with no atom moved.", "The crystal has an inversion, which with time reversal keeps every level twofold, so no band's spins are split.", "The remaining notes are on the crystal's structure and ground state.", "r²SCAN puts Cu's and Ag's filled d levels too high, so such a compound's gap is typically 0.8 to 1.5 eV too narrow, and can close.", "With spin–orbit coupling a gap in r²SCAN is usually too narrow, so it needn't be nearer the real one than the gap without."], "caution": "The crystal's structure or ground state is in some doubt; see the notes after the results.", "structure": {"cell": {"a": 5.294, "b": 8.83, "c": 13.609, "beta": 111.89}, "sites": [["Ag", "4e", 0.1137, 0.1035, 0.4272], ["Bi", "4e", 0.4232, 0.2247, 0.7349], ["P", "4e", 0.0943, 0.5122, 0.3226], ["P", "4e", 0.2711, 0.7435, 0.9664], ["O", "4e", 0.0061, 0.6633, 0.8985], ["O", "4e", 0.1297, 0.1575, 0.8296], ["O", "4e", 0.2099, 0.055, 0.2244], ["O", "4e", 0.2141, 0.578, 0.4409], ["O", "4e", 0.2562, 0.5803, 0.2611], ["O", "4e", 0.3269, 0.7241, 0.0831], ["O", "4e", 0.4921, 0.1983, 0.565]], "relaxed_in": "r²SCAN", "starting_structure": "a guess, made by putting other elements into another crystal's structure, and relaxing or resizing it with learned potentials"}, "values": {"r²SCAN_gap_without_the_coupling_eV": 3.59, "r²SCAN_gap_with_the_coupling_eV": 2.88, "valence_top_at": "Γ", "conduction_bottom_at": "Γ", "valence_spin_splitting_meV": 0, "valence_spin_splitting_coefficient_α_eV_Å": 0, "conduction_spin_splitting_meV": 0, "conduction_spin_splitting_coefficient_α_eV_Å": 0}, "ground_state": {"method": "r²SCAN", "program": "dft", "energy_above_hull_meV_per_atom": 0, "magnetic_order": "none"}, "notes_on_the_results": {"notes": ["Without the coupling, neither edge is a threefold level that lies clear of the other bands, so no split-off energy is given.", "The remaining notes are on the crystal's structure and ground state.", "The ground state's band edges weren't searched for again with spin–orbit coupling, so its gap with that may be too wide."]}, "run_times": {"this_property": ["r²SCAN+SOC single point with band energies (44 atoms, 20 k-points, with a search for the band edges over many further k-points): 30 s on 16 vCPUs (AMD EPYC)."]}}